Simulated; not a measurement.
{"material": "amorphous SiO₂/largely crystalline HfO₂ with an oxide layer of 50% Hg and 50% Sn", "family": "dipole layers between amorphous silica and largely crystalline hafnia", "design": {"dopant": "Hg", "codopant": "Sn", "share": 50}, "added_cations_1e14_per_cm2": {"Hg": 3.63, "Sn": 3.63}, "method": "Learned potentials made this structure. NEP89 quenched the two films, and PET-MAD relaxed them, and then, with every mass set to 25 u, melted the middle of the stack at 5000 K, held it at 3200 K for 4.5 ps, cooled it to 1400 K in 9 ps and then to 100 K, and relaxed it. r²SCAN at 500 eV (PAW, Γ point, dipole correction) then relaxed it for up to 12 steps, towards 0.12 eV/Å. Atoms tagged 0 stayed where the potentials put them, and those tagged 2 moved as one body. The undoped stacks' and crystalline oxides' values were calculated beforehand in the DFT code, with the same PAW files. A threshold shift is the vacuum step of a blank, which is the same stack with a layer of HfO₂, less this stack's.", "check_against_measurements": "This method missed its check: for six elements, differences between mean shifts were 0.32 V off, where 0.25 was allowed and predicting no change gives 0.44. That supports a large change's direction, and not its size. The other quantities are unchecked. No measured shift was compared for Hg. No measured shift was compared for Sn.", "limits": "There is no silicon channel, gate metal or fixed charge, and the layer was put at the interface by hand. The potentials have no explicit long-range electrostatics. PET-MAD's energies favour large dipoles more than r²SCAN's do, so it probably exaggerates differences between layers. The slab's free faces can set its gap. The melt's height is fixed by an assumed volume for each oxide, which the added thickness mostly repeats.", "note": "This is one small glass. Its step scatters from glass to glass by 0.6 to 1.2 V, depending on the layer, so only the mean of many is a prediction. A state's shares are as the DFT code divides it among the atoms, and another division would give other shares.", "zero_of_the_shifts": "The blank only adds HfO₂ to HfO₂, which should shift nothing, yet its vacuum step lies 0.26 ± 0.05 V from that of the stack with no layer, for an unknown cause. So the zero of these shifts is unsure by about that much, and those from the blank were mostly more negative than the measured ones.", "threshold_shift_of_all_cells_V": {"mean": -0.387, "standard_error": 0.074, "cells": 104, "mean_from_the_stack_with_no_layer": -0.126}, "left_out_of_the_mean_because": "the gap was under 0.2 eV", "r2SCAN": {"vacuum_step_hafnia_less_silica_eV": -0.064, "slab_gap_eV": 0.075, "highest_filled_state_shares": {"O": 0.76, "Si": 0.01, "Hf": 0.02, "Hg": 0.2, "Sn": 0.01}, "lowest_empty_state_shares": {"O": 0.66, "Si": 0.01, "Hf": 0.01, "Hg": 0.31, "Sn": 0.01}, "threshold_shift_V": -1.616, "largest_force_left_eV_per_angstrom": 0.256, "dopants": {"Hg": {"effective_coordination_number": 2.03, "oxygen_bond_angstrom": 2.139, "share_of_its_oxygens_on_Si": 0.62, "share_of_its_oxygens_on_Hf": 0.12}, "Sn": {"effective_coordination_number": 5.66, "oxygen_bond_angstrom": 2.076, "share_of_its_oxygens_on_Si": 0.21, "share_of_its_oxygens_on_Hf": 0.75}}, "Si_O_Si_bridges": 43, "oxygens_on_one_Si": 10, "O_O_bonds": 0}, "structure_from_the_learned_potentials": {"cell_angstrom": [10.5, 10.5, 29.0], "elements": "O O Si O O Si O Si Si O O O Si O O O O O O O O O O Si O O O O O Si Si O Si Si O O O O Si O O O O Si Si O Si Si Si O O Si Si O Si O O O Si O O O Si O Si O O Si O O O Si O O Hf O O O Hf O Hf O O O O O O Hf O O Hf O O O O O Hf O Hf O Hf O Hf O Hf Hf O Hf Hf Hf O Hf O O Hf O O Hf O Hf O Hf O O O O O O O O Hf Hf O Hf O O O O Hf O Hf O O O O Hg O Hg Sn Hg O Sn O O O Hg Sn O O O O Sn O O", "tags": "10111001000001111011110001100110010111100010001010000010110100100001101012122121121112211211112112221122221222212121212211221221111211122221121211111111111111111111", "positions_angstrom": [[6.857, 7.807, 11.473], [4.267, 9.809, 8.705], [1.586, 0.094, 11.698], [1.517, 3.189, 14.392], [0.068, 0.353, 11.22], [1.011, 0.326, 6.658], [6.202, 9.382, 6.785], [9.658, 10.472, 14.957], [4.406, 6.244, 7.126], [1.91, 1.123, 5.556], [3.037, 5.492, 7.517], [6.726, 3.792, 5.097], [10.164, 8.204, 6.545], [0.779, 6.114, 10.105], [9.178, 0.404, 13.416], [1.897, 9.017, 12.128], [8.32, 1.951, 11.522], [7.624, 4.59, 7.515], [2.494, 8.328, 9.754], [3.496, 3.445, 16.461], [1.98, 1.286, 12.704], [2.535, 0.372, 10.387], [8.337, 10.475, 7.775], [10.288, 6.881, 9.086], [7.386, 8.302, 8.824], [2.162, 4.105, 9.339], [8.287, 9.837, 10.967], [5.408, 3.419, 7.379], [9.9, 5.67, 8.081], [2.872, 7.923, 11.307], [5.721, 8.036, 12.644], [10.489, 1.35, 7.363], [3.357, 1.663, 6.083], [1.906, 5.08, 10.655], [8.288, 2.269, 6.443], [1.754, 3.95, 11.832], [3.898, 2.953, 13.209], [7.841, 5.525, 14.453], [7.92, 8.358, 10.389], [9.252, 4.658, 5.593], [2.946, 2.609, 7.364], [0.332, 9.541, 5.932], [4.349, 8.318, 11.81], [2.288, 4.052, 7.692], [7.985, 3.82, 6.125], [8.599, 2.178, 9.079], [7.418, 2.315, 10.189], [4.647, 9.438, 7.164], [2.742, 9.832, 9.183], [0.233, 6.815, 5.91], [1.908, 10.267, 7.882], [6.268, 4.406, 8.368], [8.918, 1.454, 7.682], [4.84, 5.424, 5.761], [2.264, 2.892, 13.019], [10.433, 8.205, 8.159], [3.021, 5.976, 18.033], [6.706, 3.809, 9.827], [7.622, 9.087, 7.438], [9.197, 7.357, 10.233], [4.16, 0.255, 6.311], [5.475, 5.844, 8.335], [9.063, 0.498, 11.824], [4.175, 7.852, 6.917], [10.364, 5.351, 6.548], [8.543, 8.26, 6.386], [1.026, 4.237, 6.691], [6.289, 6.067, 14.799], [5.598, 6.618, 13.441], [4.233, 2.712, 5.167], [6.116, 1.354, 10.278], [5.255, 3.833, 5.782], [8.316, 9.513, 18.275], [6.669, 0.743, 23.843], [9.66, 4.242, 18.578], [6.672, 4.243, 23.853], [1.418, 0.741, 23.843], [5.699, 9.188, 17.957], [2.713, 9.484, 23.474], [0.329, 9.56, 18.379], [6.897, 6.023, 19.74], [9.439, 2.491, 22.084], [7.97, 0.736, 20.125], [8.089, 7.684, 19.958], [5.596, 7.767, 20.268], [9.11, 7.743, 23.895], [6.717, 5.99, 21.891], [6.931, 2.522, 19.628], [8.283, 5.958, 18.078], [6.714, 9.493, 21.886], [1.763, 6.004, 19.769], [0.309, 0.931, 20.231], [5.529, 0.707, 19.864], [0.332, 7.766, 20.276], [6.718, 2.5, 21.889], [6.765, 7.334, 15.791], [1.908, 2.461, 19.835], [1.466, 5.987, 21.891], [2.716, 2.487, 23.477], [6.67, 7.744, 23.844], [1.796, 9.365, 19.798], [6.684, 2.33, 14.524], [7.965, 9.49, 23.469], [4.186, 9.486, 22.084], [0.052, 0.741, 22.369], [7.966, 2.489, 23.473], [2.884, 7.65, 19.989], [7.966, 5.99, 23.476], [2.714, 5.985, 23.478], [0.051, 7.74, 22.37], [3.859, 7.737, 23.901], [9.61, 7.806, 18.565], [3.864, 4.236, 23.903], [4.156, 8.265, 16.007], [5.3, 7.738, 22.373], [3.089, 9.282, 18.195], [4.188, 5.988, 22.09], [1.597, 2.416, 16.255], [1.417, 7.737, 23.846], [0.054, 4.24, 22.374], [5.987, 3.099, 17.826], [4.131, 0.512, 18.15], [9.11, 0.738, 23.894], [9.437, 9.491, 22.078], [0.403, 9.466, 14.761], [3.858, 0.732, 23.896], [1.468, 2.497, 21.89], [8.073, 4.238, 19.907], [0.324, 4.149, 20.283], [2.87, 4.319, 19.987], [4.258, 4.323, 18.422], [5.305, 4.24, 22.377], [2.788, 0.579, 19.961], [6.836, 9.436, 19.72], [8.666, 2.354, 18.279], [4.19, 2.49, 22.09], [1.464, 9.488, 21.887], [9.113, 4.238, 23.897], [5.299, 0.738, 22.371], [0.272, 5.992, 18.448], [6.27, 9.434, 15.741], [1.421, 4.24, 23.852], [9.837, 7.662, 16.543], [9.438, 5.99, 22.087], [0.861, 2.89, 18.093], [2.237, 8.979, 15.541], [5.525, 4.895, 15.548], [8.437, 2.95, 15.371], [5.306, 2.852, 15.826], [4.995, 2.066, 11.798], [5.974, 9.199, 13.747], [9.481, 0.592, 18.755], [8.186, 9.993, 15.561], [5.537, 6.061, 18.265], [2.84, 6.274, 11.351], [9.108, 4.912, 12.201], [8.747, 6.178, 16.084], [2.583, 0.859, 16.714], [10.212, 1.289, 15.814], [5.301, 0.738, 16.374], [3.629, 2.398, 18.726], [4.246, 7.628, 18.031], [9.663, 4.364, 16.399], [5.551, 4.204, 20.191]]}, "structure_after_r2SCAN": {"cell_angstrom": [10.5, 10.5, 29.0], "elements": "O O Si O O Si O Si Si O O O Si O O O O O O O O O O Si O O O O O Si Si O Si Si O O O O Si O O O O Si Si O Si Si Si O O Si Si O Si O O O Si O O O Si O Si O O Si O O O Si O O Hf O O O Hf O Hf O O O O O O Hf O O Hf O O O O O Hf O Hf O Hf O Hf O Hf Hf O Hf Hf Hf O Hf O O Hf O O Hf O Hf O Hf O O O O O O O O Hf Hf O Hf O O O O Hf O Hf O O O O Hg O Hg Sn Hg O Sn O O O Hg Sn O O O O Sn O O", "tags": "10111001000001111011110001100110010111100010001010000010110100100001101012122121121112211211112112221122221222212121212211221221111211122221121211111111111111111111", "positions_angstrom": [[6.851, 7.704, 11.394], [4.267, 9.809, 8.705], [1.503, -0.073, 11.641], [1.14, 2.935, 14.204], [-0.013, 0.22, 11.165], [1.011, 0.326, 6.658], [6.202, 9.382, 6.785], [9.418, 10.197, 14.756], [4.406, 6.244, 7.126], [1.91, 1.123, 5.556], [3.037, 5.492, 7.517], [6.726, 3.792, 5.097], [10.164, 8.204, 6.545], [0.639, 6.004, 10.178], [9.094, 0.575, 13.369], [1.83, 8.833, 11.999], [8.318, 2.008, 11.48], [7.624, 4.59, 7.515], [2.364, 8.224, 9.566], [3.223, 3.404, 15.906], [1.914, 1.103, 12.637], [2.484, 0.24, 10.373], [8.337, 10.475, 7.775], [10.288, 6.881, 9.086], [7.386, 8.302, 8.824], [2.109, 4.068, 9.316], [8.158, 9.867, 10.984], [5.408, 3.419, 7.379], [9.9, 5.67, 8.081], [2.785, 7.807, 11.101], [5.519, 7.944, 12.339], [10.489, 1.35, 7.363], [3.357, 1.663, 6.083], [1.832, 4.979, 10.642], [8.288, 2.269, 6.443], [1.71, 3.831, 11.795], [3.734, 2.731, 13.26], [7.575, 5.464, 13.791], [7.892, 8.392, 10.371], [9.252, 4.658, 5.593], [2.946, 2.609, 7.364], [0.332, 9.541, 5.932], [4.303, 8.284, 11.325], [2.288, 4.052, 7.692], [7.985, 3.82, 6.125], [8.599, 2.178, 9.079], [7.395, 2.321, 10.163], [4.647, 9.438, 7.164], [2.729, 9.761, 9.139], [0.233, 6.815, 5.91], [1.908, 10.267, 7.882], [6.268, 4.406, 8.368], [8.918, 1.454, 7.682], [4.84, 5.424, 5.761], [2.096, 2.704, 12.957], [10.433, 8.205, 8.159], [2.615, 5.774, 17.588], [6.718, 3.836, 9.837], [7.622, 9.087, 7.438], [9.203, 7.407, 10.245], [4.16, 0.255, 6.311], [5.475, 5.844, 8.335], [9.008, 0.526, 11.779], [4.175, 7.852, 6.917], [10.364, 5.351, 6.548], [8.543, 8.26, 6.386], [1.026, 4.237, 6.691], [5.979, 5.876, 14.274], [5.218, 6.476, 12.991], [4.233, 2.712, 5.167], [6.099, 1.368, 10.228], [5.255, 3.833, 5.782], [7.917, 9.318, 17.671], [6.159, 0.548, 23.288], [9.184, 4.038, 18.046], [6.162, 4.047, 23.298], [0.908, 0.546, 23.289], [5.336, 9.039, 17.478], [2.204, 9.288, 22.92], [-0.046, 9.294, 17.826], [6.474, 5.796, 19.204], [8.929, 2.296, 21.529], [7.563, 0.538, 19.467], [7.629, 7.503, 19.392], [5.091, 7.57, 19.637], [8.601, 7.548, 23.341], [6.207, 5.794, 21.337], [6.511, 2.313, 19.107], [7.859, 5.748, 17.53], [6.204, 9.298, 21.331], [1.283, 5.78, 19.244], [-0.197, 0.718, 19.595], [5.065, 0.577, 19.326], [-0.114, 7.554, 19.72], [6.208, 2.304, 21.335], [6.465, 7.06, 15.319], [1.362, 2.285, 19.335], [0.956, 5.792, 21.337], [2.206, 2.292, 22.922], [6.16, 7.549, 23.29], [1.337, 9.2, 19.285], [6.37, 2.042, 13.979], [7.456, 9.294, 22.915], [3.676, 9.29, 21.529], [-0.458, 0.546, 21.815], [7.456, 2.294, 22.919], [2.411, 7.458, 19.472], [7.456, 5.795, 22.922], [2.205, 5.79, 22.924], [-0.459, 7.545, 21.816], [3.349, 7.542, 23.347], [9.204, 7.617, 18.032], [3.354, 4.04, 23.349], [3.79, 7.976, 15.72], [4.79, 7.542, 21.819], [2.765, 9.16, 17.777], [3.678, 5.792, 21.536], [1.498, 2.221, 16.032], [0.908, 7.542, 23.292], [-0.455, 4.045, 21.819], [5.45, 2.795, 17.332], [3.798, 0.344, 17.585], [8.601, 0.542, 23.34], [8.928, 9.296, 21.523], [0.18, 9.307, 14.295], [3.349, 0.537, 23.342], [0.958, 2.302, 21.336], [7.623, 4.056, 19.391], [-0.148, 3.972, 19.727], [2.414, 4.073, 19.466], [3.821, 4.124, 17.948], [4.795, 4.044, 21.823], [2.312, 0.462, 19.49], [6.49, 9.262, 19.197], [8.137, 2.221, 17.702], [3.681, 2.294, 21.535], [0.954, 9.293, 21.333], [8.604, 4.043, 23.343], [4.79, 0.542, 21.817], [-0.158, 5.78, 17.87], [6.025, 9.219, 15.443], [0.912, 4.044, 23.297], [9.48, 7.492, 15.986], [8.929, 5.795, 21.533], [0.309, 2.665, 17.604], [1.918, 8.654, 15.16], [5.405, 4.588, 14.967], [8.055, 2.795, 14.827], [4.963, 2.6, 15.28], [4.977, 1.95, 11.819], [5.625, 9.063, 13.471], [9.118, 0.45, 17.926], [7.909, 9.658, 15.071], [5.128, 5.799, 17.716], [2.802, 6.176, 11.23], [8.57, 5.303, 11.784], [8.401, 5.995, 15.582], [2.383, 0.552, 16.003], [9.827, 0.791, 15.942], [5.044, 0.535, 15.874], [2.884, 2.181, 17.913], [3.863, 7.429, 17.817], [9.239, 4.166, 15.813], [5.089, 3.992, 19.635]]}, "run_times": ["melt and quench of 2 cells with the learned potential PET-MAD, 64 runs (164 atoms): 2,399 to 5,592 s each on 4 vCPUs (AMD EPYC, Intel Xeon).", "r²SCAN relaxation, 123 runs (164 atoms): 128 to 1,615 s each on 16 vCPUs (AMD EPYC, Intel Xeon).", "HSE06 single point, 4 runs (164 atoms): 412 to 1,012 s each on 16 vCPUs (AMD EPYC, Intel Xeon)."]}